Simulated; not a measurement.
{"formula": "SrPt2Sb2", "space_group": "C2/m", "property": "orbital make-up of the electronic states", "method": {"name": "r²SCAN, with Löwdin's projections of the states", "program": "our DFT code", "known_error": "In our tests on 61 crystals, our DFT code and VASP agreed within 0.05 eV on a centre and 1 point on a share nine times in ten, but another choice of orbitals often changes a share by 10 to 60% of itself, and typically moves a centre by 0.1 eV, or by 0.3 for an early metal's d and 0.7 for a metal's p."}, "notes": ["Our DFT code projects the states on free atoms' orbitals, made orthogonal by Löwdin's method, and our own script averages over energy, so counts and shares are approximate.", "A shell's centre is the mean energy of the middle 80% of its filled states, over all its element's atoms, and its marks are the means around their 10% and 90% points. Its count includes its share of the bonds, so a formally empty shell has one too.", "Energies are from the Fermi level, and states are counted down to −12 eV, or −17 for Sb 5s and Sb 5p. A shell may have gaps between its marks, so its centre is a mean and needn't be a level. Weight in a distant band can pull a mark far out, and the centre too.", "Densities of states are of both spins, and are converged to about 5%, except beside narrow peaks and in dips. Those at the Fermi level are averaged over about 0.1 eV, so beside a steep edge they take in its tail.", "The rest of the states lies in shells that aren't named, such as most elements' outer s, or in no orbital, as between the atoms. Most metals' empty p shells aren't projected on, so their neighbours' counts and shares take in part of that weight.", "The empty d shell of Sr is projected on for the shares, and not for the counts.", "The d shell of Sr is wide enough to take in part of the neighbours' states, so its weight at the Fermi level can be too high.", "These states are calculated without spin–orbit coupling, which would split Pt 5d and Sb 5p."], "caution": "The crystal's structure or ground state is in some doubt; see the notes after the results.", "structure": {"cell": {"a": 6.394, "b": 6.989, "c": 6.137, "beta": 118.74}, "sites": [["Sr", "2a", 0, 0, 0], ["Pt", "4h", 0, 0.2053, 0.5], ["Sb", "4i", 0.3997, 0, 0.7179]], "relaxed_in": "r²SCAN", "starting_structure": "a calculated one from the Alexandria database"}, "values": {"filled_shells": {"Pt 5d": {"electrons_per_atom": 9.2, "centre_eV": -3.59, "lower_mark_eV": -5.5, "upper_mark_eV": -1.7}, "Sb 5s": {"electrons_per_atom": 1.7, "centre_eV": -10.08, "lower_mark_eV": -11.7, "upper_mark_eV": -3.2}, "Sb 5p": {"electrons_per_atom": 3.6, "centre_eV": -4.05, "lower_mark_eV": -6.5, "upper_mark_eV": -0.9}}, "states_at_the_fermi_level_per_eV_per_atom": 0.4, "mean_states_per_eV_per_atom_in_ranges_from_the_fermi_level": {"−1.5 to 0 eV": 0.44, "−0.3 to 0 eV": 0.4, "0 to 0.3 eV": 0.44, "0 to 1.5 eV": 0.35}, "shares_at_the_fermi_level_percent": {"Sb 5p": 35, "Pt 5d": 31, "Sr 4d": 17, "Sb 5s": 4, "the rest": 13}, "states_at_the_fermi_level_per_eV_per_atom_of_its_element": {"Sr 4d": 0.34, "Pt 5d": 0.31, "Sb 5s": 0.038, "Sb 5p": 0.35}}, "ground_state": {"method": "r²SCAN", "program": "our DFT code", "energy_above_hull_meV_per_atom": 54, "magnetic_order": "none"}, "notes_on_the_results": {"notes": ["Within 1.5 eV of the Fermi level the density of states, per eV and atom and averaged over about 0.1 eV, is highest (0.60) at the lower end of that range. Within 1.5 eV of the Fermi level it is lowest (0.27) at +1.40 eV.", "The remaining notes are on the crystal's structure and ground state.", "Another structure of this formula, one built by analogy with a form of SrPd₂Sb₂, in space group P4/nmm, lies 52 meV per atom below the crystal."]}, "run_times": {"this_property": ["Our DFT code, r²SCAN single point with density of states, 2 runs (5 atoms, 448 k-points, 2,700-point k-mesh for the density of states): 25 to 33 s each on 16 vCPUs (Intel Xeon).", "Of these, the runs added for the analysis of the shells (methods run: r²SCAN) used 6.7 vCPU-minutes.", "Of these, the runs added for the analysis of the Fermi level (methods run: r²SCAN) used 8.8 vCPU-minutes.", "A calculation may also rest on runs that weren't added for it."]}}